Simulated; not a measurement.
{"material": "amorphous LaNbO₄ on GaN", "family": "amorphous insulators on GaN and silicon carbide", "design": {"channel": "GaN", "host": "Nb", "guest": "La", "share": 0.5, "nitrogen": 0}, "what": "one periodic stack of amorphous LaNbO₄ and GaN(0001), with two interfaces", "formula": "Ga120La17Nb17H18N120O77", "method": "Quenched from the melt with the learned potential PET-MAD, and partly relaxed in r²SCAN with the channel's inner planes held. The barriers use this stack's line-up, HSE06 edges for the channel, and dielectric-dependent PBE0 edges for the vibrating glass. The channel is two mirrored halves, whose backs are capped with hydrogen and face each other across a gap.", "check_against_measurements": {"summary": "Barriers for holes were compared with 18 photoemission values from three groups, mostly of simple oxides on GaN. A change of insulator within one group's values was 0.63 eV off, against 1.03 eV for predicting no change, but among the metal oxides alone it was hardly better than predicting no change. Barriers for electrons failed the same check (1.6 eV off, no better than no change), and oxynitrides, the interface's own dipole and the other properties are unchecked.", "properties": {"barrier for holes": {"bar": "missed, with an error in a change of 0.63 eV, where 0.5 was allowed and predicting no change gives 1.03", "least_change_taken_as_resolved": "0.65 eV"}}, "failed": {"barrier for electrons": "an error in a change of 1.63 eV, against a bar of 0.50 and 1.60 for predicting no change"}}, "known_limit": "Against 12 measured cases on GaN and SiC, ten of this method's conduction edges were within about 0.8 eV, as often high as low. MgO's was about 3 eV too low, and that of an oxide of Al and Ti 1.5 eV too high. So a change in the barrier for electrons between insulators was no better than predicting none.", "caveats": ["By our own rule, a cell is partly crystallised if its cations' strongest Bragg peak is over half a perfect crystal's. Glassy ones have 0.15 to 0.4 of it, and some lie between.", "The hybrid's gaps of these glasses can miss those of real films by about 2 eV either way. Silica's is 9.9 eV against a measured 8.9 (Afanas'ev and Stesmans, 2000), and MgO's barriers on GaN are 2.3 eV for holes and 0.1 for electrons, against a measured 1.2 and 2.8 (Supardan and colleagues, 2019)."], "against_photoemission": "This very pair wasn't compared. In the check's La₂O₃ on GaN, the barrier for holes is 0.97 eV below one group's measured value. This design may miss by another amount.", "quench_ps": 13.8, "partly_crystallised": false, "strongest_bragg_peak_of_the_cations": 0.287, "barriers_ev": {"electrons": 1.488, "holes": 0.717}, "r2scan_gap_at_one_k_point_ev": 2.18, "largest_force_left_ev_angstrom": 0.704, "structure_from_learned_potential": {"lattice_angstrom": [[9.567, 5.524, 0.0], [-9.567, 5.524, 0.0], [0.0, 0.0, 47.987]], "sites_fractional": [["Ga", 0.9984, 0.5077, 0.5875], ["Ga", 0.1733, 0.8576, 0.5847], ["Ga", 0.0006, 0.0014, 0.5853], ["Ga", 0.1648, 0.3312, 0.5843], ["Ga", 0.3299, 0.6725, 0.5842], ["Ga", 0.3208, 0.1477, 0.5843], ["Ga", 0.5014, 0.4987, 0.5832], ["Ga", 0.6626, 0.8314, 0.5838], ["Ga", 0.505, 0.0086, 0.5833], ["Ga", 0.6692, 0.3359, 0.5815], ["Ga", 0.8303, 0.6682, 0.5829], ["Ga", 0.8315, 0.17, 0.5857], ["N", 0.164, 0.6775, 0.5738], ["N", 0.3422, 0.001, 0.5678], ["N", 0.1642, 0.1672, 0.5711], ["N", 0.3319, 0.5027, 0.572], ["N", 0.4982, 0.8362, 0.5719], ["N", 0.4921, 0.3253, 0.5727], ["N", 0.6635, 0.6664, 0.5704], ["N", 0.8322, 0.002, 0.5719], ["N", 0.6717, 0.1706, 0.5698], ["N", 0.8357, 0.5047, 0.5702], ["N", 0.9973, 0.8355, 0.5714], ["N", 0.0005, 0.3397, 0.5737], ["Ga", 0.1656, 0.6683, 0.5315], ["Ga", 0.3344, 0.9999, 0.5288], ["Ga", 0.1662, 0.1665, 0.5304], ["Ga", 0.3329, 0.5003, 0.5307], ["Ga", 0.4997, 0.834, 0.5306], ["Ga", 0.4982, 0.3314, 0.5307], ["Ga", 0.6665, 0.667, 0.5299], ["Ga", 0.8336, 0.0007, 0.531], ["Ga", 0.6675, 0.1665, 0.5298], ["Ga", 0.8347, 0.501, 0.53], ["Ga", 1.0, 0.834, 0.5305], ["Ga", 0.9995, 0.3343, 0.5314], ["N", 0.0, 0.5, 0.5172], ["N", 0.1667, 0.8333, 0.5172], ["N", 0.0, 0.0, 0.5172], ["N", 0.1667, 0.3333, 0.5172], ["N", 0.3333, 0.6667, 0.5172], ["N", 0.3333, 0.1667, 0.5172], ["N", 0.5, 0.5, 0.5172], ["N", 0.6667, 0.8333, 0.5172], ["N", 0.5, 0.0, 0.5172], ["N", 0.6667, 0.3333, 0.5172], ["N", 0.8333, 0.6667, 0.5172], ["N", 0.8333, 0.1667, 0.5172], ["Ga", 0.0, 0.5, 0.4764], ["Ga", 0.1667, 0.8333, 0.4764], ["Ga", 0.0, 0.0, 0.4764], ["Ga", 0.1667, 0.3333, 0.4764], ["Ga", 0.3333, 0.6667, 0.4764], ["Ga", 0.3333, 0.1667, 0.4764], ["Ga", 0.5, 0.5, 0.4764], ["Ga", 0.6667, 0.8333, 0.4764], ["Ga", 0.5, 0.0, 0.4764], ["Ga", 0.6667, 0.3333, 0.4764], ["Ga", 0.8333, 0.6667, 0.4764], ["Ga", 0.8333, 0.1667, 0.4764], ["N", 0.1667, 0.6667, 0.4631], ["N", 0.3333, 1.0, 0.4631], ["N", 0.1667, 0.1667, 0.4631], ["N", 0.3333, 0.5, 0.4631], ["N", 0.5, 0.8333, 0.4631], ["N", 0.5, 0.3333, 0.4631], ["N", 0.6667, 0.6667, 0.4631], ["N", 0.8333, 1.0, 0.4631], ["N", 0.6667, 0.1667, 0.4631], ["N", 0.8333, 0.5, 0.4631], ["N", 0.0, 0.8333, 0.4631], ["N", 1.0, 0.3333, 0.4631], ["Ga", 0.1667, 0.6667, 0.4223], ["Ga", 0.3333, 1.0, 0.4223], ["Ga", 0.1667, 0.1667, 0.4223], ["Ga", 0.3333, 0.5, 0.4223], ["Ga", 0.5, 0.8333, 0.4223], ["Ga", 0.5, 0.3333, 0.4223], ["Ga", 0.6667, 0.6667, 0.4223], ["Ga", 0.8333, 1.0, 0.4223], ["Ga", 0.6667, 0.1667, 0.4223], ["Ga", 0.8333, 0.5, 0.4223], ["Ga", 0.0, 0.8333, 0.4223], ["Ga", 1.0, 0.3333, 0.4223], ["N", 0.0, 0.5, 0.409], ["N", 0.1667, 0.8333, 0.409], ["N", 0.0, 0.0, 0.409], ["N", 0.1667, 0.3333, 0.409], ["N", 0.3333, 0.6667, 0.409], ["N", 0.3333, 0.1667, 0.409], ["N", 0.5, 0.5, 0.409], ["N", 0.6667, 0.8333, 0.409], ["N", 0.5, 0.0, 0.409], ["N", 0.6667, 0.3333, 0.409], ["N", 0.8333, 0.6667, 0.409], ["N", 0.8333, 0.1667, 0.409], ["Ga", 0.0, 0.5, 0.3682], ["Ga", 0.1667, 0.8333, 0.3682], ["Ga", 0.0, 0.0, 0.3682], ["Ga", 0.1667, 0.3333, 0.3682], ["Ga", 0.3333, 0.6667, 0.3682], ["Ga", 0.3333, 0.1667, 0.3682], ["Ga", 0.5, 0.5, 0.3682], ["Ga", 0.6667, 0.8333, 0.3682], ["Ga", 0.5, 0.0, 0.3682], ["Ga", 0.6667, 0.3333, 0.3682], ["Ga", 0.8333, 0.6667, 0.3682], ["Ga", 0.8333, 0.1667, 0.3682], ["N", 0.1667, 0.6667, 0.3549], ["N", 0.3333, 1.0, 0.3549], ["N", 0.1667, 0.1667, 0.3549], ["N", 0.3333, 0.5, 0.3549], ["N", 0.5, 0.8333, 0.3549], ["N", 0.5, 0.3333, 0.3549], ["N", 0.6667, 0.6667, 0.3549], ["N", 0.8333, 1.0, 0.3549], ["N", 0.6667, 0.1667, 0.3549], ["N", 0.8333, 0.5, 0.3549], ["N", 0.0, 0.8333, 0.3549], ["N", 1.0, 0.3333, 0.3549], ["H", 0.3333, 1.0, 0.3336], ["H", 0.1667, 0.1667, 0.3336], ["H", 0.3333, 0.5, 0.3336], ["H", 0.5, 0.8333, 0.3336], ["H", 0.6667, 0.6667, 0.3336], ["H", 0.6667, 0.1667, 0.3336], ["H", 0.8333, 0.5, 0.3336], ["H", 0.0, 0.8333, 0.3336], ["H", 1.0, 0.3333, 0.3336], ["Ga", 0.0121, 0.4986, 0.9988], ["Ga", 0.1664, 0.8286, 0.0011], ["Ga", 0.0056, 0.9975, 0.9993], ["Ga", 0.1665, 0.3252, 0.9988], ["Ga", 0.3372, 0.6698, 0.9987], ["Ga", 0.337, 0.1666, 0.0021], ["Ga", 0.499, 0.4985, 0.0009], ["Ga", 0.6707, 0.8356, 0.9995], ["Ga", 0.508, 0.0067, 0.0001], ["Ga", 0.6727, 0.3371, 0.001], ["Ga", 0.8334, 0.6675, 0.0022], ["Ga", 0.8398, 0.1678, 0.0009], ["N", 0.1718, 0.6665, 0.0136], ["N", 0.3369, 0.9975, 0.0134], ["N", 0.1685, 0.1634, 0.014], ["N", 0.3317, 0.4983, 0.0123], ["N", 0.5051, 0.8367, 0.0123], ["N", 0.5043, 0.3351, 0.0134], ["N", 0.6649, 0.6671, 0.0138], ["N", 0.8383, 0.9996, 0.0123], ["N", 0.674, 0.1706, 0.014], ["N", 0.8427, 0.5028, 0.0127], ["N", 0.001, 0.8318, 0.0142], ["N", 0.0045, 0.3314, 0.0135], ["Ga", 0.1673, 0.6664, 0.0541], ["Ga", 0.3339, 0.9992, 0.0542], ["Ga", 0.1663, 0.1665, 0.0543], ["Ga", 0.3324, 0.4997, 0.0535], ["Ga", 0.5004, 0.8335, 0.0536], ["Ga", 0.5008, 0.3338, 0.0544], ["Ga", 0.6662, 0.6669, 0.0545], ["Ga", 0.8342, 0.9998, 0.0538], ["Ga", 0.6677, 0.167, 0.0545], ["Ga", 0.8354, 0.5004, 0.0539], ["Ga", 0.0005, 0.8338, 0.0545], ["Ga", 0.001, 0.3335, 0.0541], ["N", 0.0, 0.5, 0.0675], ["N", 0.1667, 0.8333, 0.0675], ["N", 0.0, 0.0, 0.0675], ["N", 0.1667, 0.3333, 0.0675], ["N", 0.3333, 0.6667, 0.0675], ["N", 0.3333, 0.1667, 0.0675], ["N", 0.5, 0.5, 0.0675], ["N", 0.6667, 0.8333, 0.0675], ["N", 0.5, 0.0, 0.0675], ["N", 0.6667, 0.3333, 0.0675], ["N", 0.8333, 0.6667, 0.0675], ["N", 0.8333, 0.1667, 0.0675], ["Ga", 0.0, 0.5, 0.1082], ["Ga", 0.1667, 0.8333, 0.1082], ["Ga", 0.0, 0.0, 0.1082], ["Ga", 0.1667, 0.3333, 0.1082], ["Ga", 0.3333, 0.6667, 0.1082], ["Ga", 0.3333, 0.1667, 0.1082], ["Ga", 0.5, 0.5, 0.1082], ["Ga", 0.6667, 0.8333, 0.1082], ["Ga", 0.5, 0.0, 0.1082], ["Ga", 0.6667, 0.3333, 0.1082], ["Ga", 0.8333, 0.6667, 0.1082], ["Ga", 0.8333, 0.1667, 0.1082], ["N", 0.1667, 0.6667, 0.1216], ["N", 0.3333, 1.0, 0.1216], ["N", 0.1667, 0.1667, 0.1216], ["N", 0.3333, 0.5, 0.1216], ["N", 0.5, 0.8333, 0.1216], ["N", 0.5, 0.3333, 0.1216], ["N", 0.6667, 0.6667, 0.1216], ["N", 0.8333, 1.0, 0.1216], ["N", 0.6667, 0.1667, 0.1216], ["N", 0.8333, 0.5, 0.1216], ["N", 0.0, 0.8333, 0.1216], ["N", 1.0, 0.3333, 0.1216], ["Ga", 0.1667, 0.6667, 0.1624], ["Ga", 0.3333, 1.0, 0.1624], ["Ga", 0.1667, 0.1667, 0.1624], ["Ga", 0.3333, 0.5, 0.1624], ["Ga", 0.5, 0.8333, 0.1624], ["Ga", 0.5, 0.3333, 0.1624], ["Ga", 0.6667, 0.6667, 0.1624], ["Ga", 0.8333, 1.0, 0.1624], ["Ga", 0.6667, 0.1667, 0.1624], ["Ga", 0.8333, 0.5, 0.1624], ["Ga", 0.0, 0.8333, 0.1624], ["Ga", 1.0, 0.3333, 0.1624], ["N", 0.0, 0.5, 0.1757], ["N", 0.1667, 0.8333, 0.1757], ["N", 0.0, 0.0, 0.1757], ["N", 0.1667, 0.3333, 0.1757], ["N", 0.3333, 0.6667, 0.1757], ["N", 0.3333, 0.1667, 0.1757], ["N", 0.5, 0.5, 0.1757], ["N", 0.6667, 0.8333, 0.1757], ["N", 0.5, 0.0, 0.1757], ["N", 0.6667, 0.3333, 0.1757], ["N", 0.8333, 0.6667, 0.1757], ["N", 0.8333, 0.1667, 0.1757], ["Ga", 0.0, 0.5, 0.2165], ["Ga", 0.1667, 0.8333, 0.2165], ["Ga", 0.0, 0.0, 0.2165], ["Ga", 0.1667, 0.3333, 0.2165], ["Ga", 0.3333, 0.6667, 0.2165], ["Ga", 0.3333, 0.1667, 0.2165], ["Ga", 0.5, 0.5, 0.2165], ["Ga", 0.6667, 0.8333, 0.2165], ["Ga", 0.5, 0.0, 0.2165], ["Ga", 0.6667, 0.3333, 0.2165], ["Ga", 0.8333, 0.6667, 0.2165], ["Ga", 0.8333, 0.1667, 0.2165], ["N", 0.1667, 0.6667, 0.2298], ["N", 0.3333, 1.0, 0.2298], ["N", 0.1667, 0.1667, 0.2298], ["N", 0.3333, 0.5, 0.2298], ["N", 0.5, 0.8333, 0.2298], ["N", 0.5, 0.3333, 0.2298], ["N", 0.6667, 0.6667, 0.2298], ["N", 0.8333, 1.0, 0.2298], ["N", 0.6667, 0.1667, 0.2298], ["N", 0.8333, 0.5, 0.2298], ["N", 0.0, 0.8333, 0.2298], ["N", 1.0, 0.3333, 0.2298], ["H", 0.3333, 1.0, 0.2511], ["H", 0.1667, 0.1667, 0.2511], ["H", 0.3333, 0.5, 0.2511], ["H", 0.5, 0.8333, 0.2511], ["H", 0.6667, 0.6667, 0.2511], ["H", 0.6667, 0.1667, 0.2511], ["H", 0.8333, 0.5, 0.2511], ["H", 0.0, 0.8333, 0.2511], ["H", 1.0, 0.3333, 0.2511], ["La", 0.7852, 0.2229, 0.7921], ["O", 0.9742, 0.0056, 0.6241], ["O", 0.8194, 0.3573, 0.9163], ["O", 0.213, 0.0047, 0.612], ["O", 0.7683, 0.6972, 0.841], ["La", 0.0159, 0.5718, 0.7533], ["Nb", 0.5326, 0.9355, 0.8478], ["O", 0.0449, 0.5008, 0.9609], ["O", 0.1512, 0.0609, 0.9118], ["O", 0.9051, 0.6861, 0.7281], ["O", 0.0057, 0.6613, 0.8167], ["O", 0.7762, 0.372, 0.7531], ["Nb", 0.6472, 0.6617, 0.9424], ["O", 0.1601, 0.3009, 0.9608], ["O", 0.35, 0.5112, 0.6732], ["O", 0.9723, 0.6808, 0.6703], ["Nb", 0.6438, 0.4126, 0.7671], ["O", 0.0463, 0.2497, 0.891], ["O", 0.5917, 0.1185, 0.6783], ["O", 0.049, 0.8677, 0.8504], ["O", 0.0182, 0.9439, 0.7956], ["O", 0.5499, 0.4387, 0.7385], ["O", 0.4998, 0.5076, 0.6223], ["O", 0.8583, 0.8876, 0.8854], ["O", 0.1691, 0.8196, 0.7705], ["La", 0.1759, 0.0766, 0.6576], ["O", 0.8099, 0.8832, 0.7325], ["O", 0.6918, 0.3415, 0.9625], ["O", 0.5021, 0.5115, 0.9612], ["O", 0.8253, 0.9739, 0.6752], ["O", 0.7056, 0.3561, 0.6191], ["La", 0.5535, 0.5849, 0.8737], ["Nb", 0.1119, 0.8575, 0.8053], ["Nb", 0.8071, 0.9889, 0.6391], ["O", 0.5126, 0.0696, 0.6199], ["La", 0.5155, 0.4343, 0.6907], ["O", 0.0508, 0.2714, 0.8305], ["Nb", 0.1776, 0.3066, 0.862], ["O", 0.0254, 0.9895, 0.9609], ["O", 0.3082, 0.4624, 0.883], ["La", 0.4683, 0.8659, 0.9274], ["O", 0.2802, 0.2227, 0.6989], ["La", 0.4909, 0.653, 0.8032], ["O", 0.4988, 0.1028, 0.8537], ["O", 0.0094, 0.3698, 0.7791], ["La", 0.948, 0.0655, 0.9234], ["O", 0.4036, 0.8538, 0.8777], ["O", 0.0466, 0.7751, 0.904], ["La", 0.4237, 0.9458, 0.7702], ["La", 0.1857, 0.6686, 0.6751], ["La", 0.8565, 0.9549, 0.83], ["O", 0.7108, 0.6628, 0.6851], ["La", 0.2455, 0.4786, 0.9346], ["O", 0.7539, 0.3745, 0.8244], ["Nb", 0.8485, 0.5503, 0.6459], ["O", 0.5574, 0.383, 0.8634], ["O", 0.5228, 0.7921, 0.7632], ["O", 0.8586, 0.0644, 0.7866], ["O", 0.6589, 0.0548, 0.7575], ["La", 0.1835, 0.0994, 0.7353], ["O", 0.5897, 0.7943, 0.8484], ["Nb", 0.3405, 0.5007, 0.6359], ["O", 0.6842, 0.8337, 0.9591], ["Nb", 0.8045, 0.5645, 0.8216], ["O", 0.0994, 0.5682, 0.7119], ["Nb", 0.4213, 0.9937, 0.6972], ["O", 0.3296, 0.1509, 0.9639], ["O", 0.7237, 0.0814, 0.8408], ["O", 0.5521, 0.0439, 0.9622], ["O", 0.2335, 0.1768, 0.8578], ["O", 0.432, 0.238, 0.6513], ["Nb", 0.1653, 0.3656, 0.7948], ["O", 0.8473, 0.1703, 0.9606], ["O", 0.659, 0.089, 0.9104], ["O", 0.21, 0.2547, 0.7737], ["O", 0.3349, 0.977, 0.9211], ["O", 0.2892, 0.9961, 0.8156], ["O", 0.1446, 0.8219, 0.9625], ["O", 0.4483, 0.8641, 0.8139], ["O", 0.2733, 0.5474, 0.783], ["O", 0.4004, 0.8267, 0.7048], ["Nb", 0.7205, 0.9177, 0.7627], ["O", 0.8104, 0.1511, 0.6248], ["La", 0.7132, 0.297, 0.8717], ["O", 0.3117, 0.646, 0.6235], ["O", 0.5932, 0.4813, 0.8033], ["Nb", 0.2045, 0.999, 0.9438], ["O", 0.2773, 0.9322, 0.6723], ["O", 0.0479, 0.9486, 0.6976], ["O", 0.8209, 0.5828, 0.7813], ["O", 0.7029, 0.406, 0.6689], ["O", 0.6562, 0.8343, 0.6225], ["La", 0.4316, 0.2589, 0.8244], ["Nb", 0.915, 0.753, 0.8775], ["O", 0.8124, 0.6557, 0.6212], ["Nb", 0.8656, 0.7889, 0.7055], ["O", 0.72, 0.8066, 0.7933], ["La", 0.9272, 0.5834, 0.9372], ["O", 0.3179, 0.4178, 0.8263], ["O", 0.736, 0.6288, 0.9102], ["O", 0.3484, 0.6827, 0.9604], ["O", 0.8033, 0.6616, 0.9638], ["O", 0.3736, 0.0524, 0.7301], ["O", 0.9893, 0.5274, 0.6268], ["La", 0.2697, 0.9843, 0.876], ["O", 0.5354, 0.2266, 0.7821], ["Nb", 0.5831, 0.2161, 0.6454], ["Nb", 0.7175, 0.2053, 0.9426], ["O", 0.5167, 0.6694, 0.9164], ["O", 0.1919, 0.327, 0.6236], ["O", 0.8622, 0.5637, 0.8658]]}, "structure_after_r2scan": {"lattice_angstrom": [[9.567, 5.524, 0.0], [-9.567, 5.524, 0.0], [0.0, 0.0, 47.987]], "sites_fractional": [["Ga", 0.9978, 0.5062, 0.5871], ["Ga", 0.1743, 0.8569, 0.5852], ["Ga", 0.0016, 0.0021, 0.5852], ["Ga", 0.1641, 0.3321, 0.5842], ["Ga", 0.331, 0.6737, 0.584], ["Ga", 0.3221, 0.1471, 0.5848], ["Ga", 0.5009, 0.4977, 0.5846], ["Ga", 0.6641, 0.8319, 0.5847], ["Ga", 0.5057, 0.0083, 0.5833], ["Ga", 0.6698, 0.336, 0.582], ["Ga", 0.8322, 0.6681, 0.5841], ["Ga", 0.8319, 0.1702, 0.5862], ["N", 0.1641, 0.6767, 0.5735], ["N", 0.3424, 0.0007, 0.5678], ["N", 0.166, 0.168, 0.5713], ["N", 0.3332, 0.5033, 0.572], ["N", 0.5004, 0.8368, 0.5718], ["N", 0.4927, 0.3258, 0.5729], ["N", 0.6641, 0.6656, 0.5714], ["N", 0.8328, 0.0023, 0.572], ["N", 0.6727, 0.1713, 0.5699], ["N", 0.8357, 0.5051, 0.5703], ["N", 0.9985, 0.8359, 0.5716], ["N", 0.9997, 0.3388, 0.5731], ["Ga", 0.1655, 0.6684, 0.5316], ["Ga", 0.3344, 0.9999, 0.5289], ["Ga", 0.1665, 0.1666, 0.5306], ["Ga", 0.3334, 0.5004, 0.5309], ["Ga", 0.5002, 0.8343, 0.5308], ["Ga", 0.498, 0.3315, 0.5311], ["Ga", 0.6666, 0.6667, 0.5306], ["Ga", 0.8335, 0.0008, 0.5312], ["Ga", 0.6677, 0.1668, 0.53], ["Ga", 0.8346, 0.5012, 0.5303], ["Ga", 0.9999, 0.8337, 0.5308], ["Ga", 0.9992, 0.334, 0.5315], ["N", 0.0, 0.5, 0.5172], ["N", 0.1667, 0.8333, 0.5172], ["N", 0.0, 0.0, 0.5172], ["N", 0.1667, 0.3333, 0.5172], ["N", 0.3333, 0.6667, 0.5172], ["N", 0.3333, 0.1667, 0.5172], ["N", 0.5, 0.5, 0.5172], ["N", 0.6667, 0.8333, 0.5172], ["N", 0.5, 0.0, 0.5172], ["N", 0.6667, 0.3333, 0.5172], ["N", 0.8333, 0.6667, 0.5172], ["N", 0.8333, 0.1667, 0.5172], ["Ga", 0.0, 0.5, 0.4764], ["Ga", 0.1667, 0.8333, 0.4764], ["Ga", 0.0, 0.0, 0.4764], ["Ga", 0.1667, 0.3333, 0.4764], ["Ga", 0.3333, 0.6667, 0.4764], ["Ga", 0.3333, 0.1667, 0.4764], ["Ga", 0.5, 0.5, 0.4764], ["Ga", 0.6667, 0.8333, 0.4764], ["Ga", 0.5, 0.0, 0.4764], ["Ga", 0.6667, 0.3333, 0.4764], ["Ga", 0.8333, 0.6667, 0.4764], ["Ga", 0.8333, 0.1667, 0.4764], ["N", 0.1667, 0.6667, 0.4631], ["N", 0.3333, 1.0, 0.4631], ["N", 0.1667, 0.1667, 0.4631], ["N", 0.3333, 0.5, 0.4631], ["N", 0.5, 0.8333, 0.4631], ["N", 0.5, 0.3333, 0.4631], ["N", 0.6667, 0.6667, 0.4631], ["N", 0.8333, 1.0, 0.4631], ["N", 0.6667, 0.1667, 0.4631], ["N", 0.8333, 0.5, 0.4631], ["N", 0.0, 0.8333, 0.4631], ["N", 1.0, 0.3333, 0.4631], ["Ga", 0.1667, 0.6667, 0.4223], ["Ga", 0.3333, 1.0, 0.4223], ["Ga", 0.1667, 0.1667, 0.4223], ["Ga", 0.3333, 0.5, 0.4223], ["Ga", 0.5, 0.8333, 0.4223], ["Ga", 0.5, 0.3333, 0.4223], ["Ga", 0.6667, 0.6667, 0.4223], ["Ga", 0.8333, 1.0, 0.4223], ["Ga", 0.6667, 0.1667, 0.4223], ["Ga", 0.8333, 0.5, 0.4223], ["Ga", 0.0, 0.8333, 0.4223], ["Ga", 1.0, 0.3333, 0.4223], ["N", 0.0, 0.5, 0.409], ["N", 0.1667, 0.8333, 0.409], ["N", 0.0, 0.0, 0.409], ["N", 0.1667, 0.3333, 0.409], ["N", 0.3333, 0.6667, 0.409], ["N", 0.3333, 0.1667, 0.409], ["N", 0.5, 0.5, 0.409], ["N", 0.6667, 0.8333, 0.409], ["N", 0.5, 0.0, 0.409], ["N", 0.6667, 0.3333, 0.409], ["N", 0.8333, 0.6667, 0.409], ["N", 0.8333, 0.1667, 0.409], ["Ga", 0.0, 0.5, 0.3682], ["Ga", 0.1667, 0.8333, 0.3682], ["Ga", 0.0, 0.0, 0.3682], ["Ga", 0.1667, 0.3333, 0.3682], ["Ga", 0.3333, 0.6667, 0.3682], ["Ga", 0.3333, 0.1667, 0.3682], ["Ga", 0.5, 0.5, 0.3682], ["Ga", 0.6667, 0.8333, 0.3682], ["Ga", 0.5, 0.0, 0.3682], ["Ga", 0.6667, 0.3333, 0.3682], ["Ga", 0.8333, 0.6667, 0.3682], ["Ga", 0.8333, 0.1667, 0.3682], ["N", 0.1667, 0.6667, 0.3549], ["N", 0.3333, 1.0, 0.3549], ["N", 0.1667, 0.1667, 0.3549], ["N", 0.3333, 0.5, 0.3549], ["N", 0.5, 0.8333, 0.3549], ["N", 0.5, 0.3333, 0.3549], ["N", 0.6667, 0.6667, 0.3549], ["N", 0.8333, 1.0, 0.3549], ["N", 0.6667, 0.1667, 0.3549], ["N", 0.8333, 0.5, 0.3549], ["N", 0.0, 0.8333, 0.3549], ["N", 1.0, 0.3333, 0.3549], ["H", 0.3333, 1.0, 0.3336], ["H", 0.1667, 0.1667, 0.3336], ["H", 0.3333, 0.5, 0.3336], ["H", 0.5, 0.8333, 0.3336], ["H", 0.6667, 0.6667, 0.3336], ["H", 0.6667, 0.1667, 0.3336], ["H", 0.8333, 0.5, 0.3336], ["H", 0.0, 0.8333, 0.3336], ["H", 1.0, 0.3333, 0.3336], ["Ga", 0.0076, 0.498, 0.9987], ["Ga", 0.1616, 0.8268, 0.001], ["Ga", 0.0025, 0.9984, 0.9998], ["Ga", 0.1658, 0.3267, 0.9999], ["Ga", 0.3344, 0.6691, 0.9986], ["Ga", 0.3329, 0.1649, 0.001], ["Ga", 0.4965, 0.4979, 0.0012], ["Ga", 0.6681, 0.8339, 0.9984], ["Ga", 0.5037, 0.0045, 0.0001], ["Ga", 0.6702, 0.3353, 0.0008], ["Ga", 0.8303, 0.6681, 0.001], ["Ga", 0.8379, 0.1675, 0.0012], ["N", 0.1686, 0.6654, 0.0136], ["N", 0.3333, 0.9963, 0.0132], ["N", 0.167, 0.1634, 0.0144], ["N", 0.331, 0.4996, 0.013], ["N", 0.5034, 0.8359, 0.0122], ["N", 0.5012, 0.3327, 0.0131], ["N", 0.6628, 0.6668, 0.0137], ["N", 0.8342, 0.9982, 0.0125], ["N", 0.6708, 0.1684, 0.014], ["N", 0.8393, 0.5032, 0.0126], ["N", 0.9971, 0.8312, 0.0143], ["N", 0.002, 0.3318, 0.0138], ["Ga", 0.167, 0.6662, 0.0539], ["Ga", 0.3333, 0.9992, 0.0539], ["Ga", 0.1664, 0.1663, 0.0543], ["Ga", 0.3324, 0.5001, 0.0537], ["Ga", 0.5005, 0.8334, 0.0533], ["Ga", 0.5001, 0.3333, 0.0541], ["Ga", 0.6662, 0.6672, 0.0542], ["Ga", 0.8334, 0.9993, 0.0537], ["Ga", 0.6672, 0.1668, 0.0543], ["Ga", 0.8352, 0.5009, 0.0536], ["Ga", 0.9996, 0.8333, 0.0543], ["Ga", 0.0006, 0.3337, 0.0541], ["N", 0.0, 0.5, 0.0675], ["N", 0.1667, 0.8333, 0.0675], ["N", 0.0, 0.0, 0.0675], ["N", 0.1667, 0.3333, 0.0675], ["N", 0.3333, 0.6667, 0.0675], ["N", 0.3333, 0.1667, 0.0675], ["N", 0.5, 0.5, 0.0675], ["N", 0.6667, 0.8333, 0.0675], ["N", 0.5, 0.0, 0.0675], ["N", 0.6667, 0.3333, 0.0675], ["N", 0.8333, 0.6667, 0.0675], ["N", 0.8333, 0.1667, 0.0675], ["Ga", 0.0, 0.5, 0.1082], ["Ga", 0.1667, 0.8333, 0.1082], ["Ga", 0.0, 0.0, 0.1082], ["Ga", 0.1667, 0.3333, 0.1082], ["Ga", 0.3333, 0.6667, 0.1082], ["Ga", 0.3333, 0.1667, 0.1082], ["Ga", 0.5, 0.5, 0.1082], ["Ga", 0.6667, 0.8333, 0.1082], ["Ga", 0.5, 0.0, 0.1082], ["Ga", 0.6667, 0.3333, 0.1082], ["Ga", 0.8333, 0.6667, 0.1082], ["Ga", 0.8333, 0.1667, 0.1082], ["N", 0.1667, 0.6667, 0.1216], ["N", 0.3333, 1.0, 0.1216], ["N", 0.1667, 0.1667, 0.1216], ["N", 0.3333, 0.5, 0.1216], ["N", 0.5, 0.8333, 0.1216], ["N", 0.5, 0.3333, 0.1216], ["N", 0.6667, 0.6667, 0.1216], ["N", 0.8333, 1.0, 0.1216], ["N", 0.6667, 0.1667, 0.1216], ["N", 0.8333, 0.5, 0.1216], ["N", 0.0, 0.8333, 0.1216], ["N", 1.0, 0.3333, 0.1216], ["Ga", 0.1667, 0.6667, 0.1624], ["Ga", 0.3333, 1.0, 0.1624], ["Ga", 0.1667, 0.1667, 0.1624], ["Ga", 0.3333, 0.5, 0.1624], ["Ga", 0.5, 0.8333, 0.1624], ["Ga", 0.5, 0.3333, 0.1624], ["Ga", 0.6667, 0.6667, 0.1624], ["Ga", 0.8333, 1.0, 0.1624], ["Ga", 0.6667, 0.1667, 0.1624], ["Ga", 0.8333, 0.5, 0.1624], ["Ga", 0.0, 0.8333, 0.1624], ["Ga", 1.0, 0.3333, 0.1624], ["N", 0.0, 0.5, 0.1757], ["N", 0.1667, 0.8333, 0.1757], ["N", 0.0, 0.0, 0.1757], ["N", 0.1667, 0.3333, 0.1757], ["N", 0.3333, 0.6667, 0.1757], ["N", 0.3333, 0.1667, 0.1757], ["N", 0.5, 0.5, 0.1757], ["N", 0.6667, 0.8333, 0.1757], ["N", 0.5, 0.0, 0.1757], ["N", 0.6667, 0.3333, 0.1757], ["N", 0.8333, 0.6667, 0.1757], ["N", 0.8333, 0.1667, 0.1757], ["Ga", 0.0, 0.5, 0.2165], ["Ga", 0.1667, 0.8333, 0.2165], ["Ga", 0.0, 0.0, 0.2165], ["Ga", 0.1667, 0.3333, 0.2165], ["Ga", 0.3333, 0.6667, 0.2165], ["Ga", 0.3333, 0.1667, 0.2165], ["Ga", 0.5, 0.5, 0.2165], ["Ga", 0.6667, 0.8333, 0.2165], ["Ga", 0.5, 0.0, 0.2165], ["Ga", 0.6667, 0.3333, 0.2165], ["Ga", 0.8333, 0.6667, 0.2165], ["Ga", 0.8333, 0.1667, 0.2165], ["N", 0.1667, 0.6667, 0.2298], ["N", 0.3333, 1.0, 0.2298], ["N", 0.1667, 0.1667, 0.2298], ["N", 0.3333, 0.5, 0.2298], ["N", 0.5, 0.8333, 0.2298], ["N", 0.5, 0.3333, 0.2298], ["N", 0.6667, 0.6667, 0.2298], ["N", 0.8333, 1.0, 0.2298], ["N", 0.6667, 0.1667, 0.2298], ["N", 0.8333, 0.5, 0.2298], ["N", 0.0, 0.8333, 0.2298], ["N", 1.0, 0.3333, 0.2298], ["H", 0.3333, 1.0, 0.2511], ["H", 0.1667, 0.1667, 0.2511], ["H", 0.3333, 0.5, 0.2511], ["H", 0.5, 0.8333, 0.2511], ["H", 0.6667, 0.6667, 0.2511], ["H", 0.6667, 0.1667, 0.2511], ["H", 0.8333, 0.5, 0.2511], ["H", 0.0, 0.8333, 0.2511], ["H", 1.0, 0.3333, 0.2511], ["La", 0.7179, 0.1705, 0.7874], ["O", 0.9803, 0.0088, 0.6238], ["O", 0.7852, 0.3313, 0.9143], ["O", 0.2176, 0.0039, 0.6126], ["O", 0.7241, 0.6693, 0.8419], ["La", 0.9744, 0.549, 0.7626], ["Nb", 0.5038, 0.9271, 0.8449], ["O", 0.0284, 0.4933, 0.9607], ["O", 0.1135, 0.0244, 0.9116], ["O", 0.8879, 0.6592, 0.7293], ["O", 0.9457, 0.641, 0.8142], ["O", 0.7333, 0.3372, 0.7518], ["Nb", 0.6292, 0.6478, 0.941], ["O", 0.1616, 0.3066, 0.9624], ["O", 0.3388, 0.5158, 0.6736], ["O", 0.9856, 0.6678, 0.6721], ["Nb", 0.5972, 0.3755, 0.7642], ["O", 0.0131, 0.2172, 0.891], ["O", 0.612, 0.1002, 0.6766], ["O", 0.9986, 0.8461, 0.8509], ["O", 0.0049, 0.9491, 0.7987], ["O", 0.4932, 0.3829, 0.734], ["O", 0.4882, 0.4964, 0.6239], ["O", 0.8054, 0.8418, 0.8889], ["O", 0.1398, 0.8032, 0.7737], ["La", 0.1686, 0.046, 0.6604], ["O", 0.7835, 0.8475, 0.7314], ["O", 0.6922, 0.3345, 0.9629], ["O", 0.4941, 0.5047, 0.962], ["O", 0.8496, 0.9733, 0.675], ["O", 0.7016, 0.3572, 0.6193], ["La", 0.5153, 0.569, 0.8724], ["Nb", 0.0744, 0.838, 0.8079], ["Nb", 0.8158, 0.9921, 0.6398], ["O", 0.5175, 0.0659, 0.6197], ["La", 0.5179, 0.4302, 0.6866], ["O", 0.0226, 0.243, 0.8322], ["Nb", 0.1527, 0.2828, 0.8636], ["O", 0.0124, 0.988, 0.9618], ["O", 0.2753, 0.4386, 0.886], ["La", 0.453, 0.8552, 0.9259], ["O", 0.2674, 0.2244, 0.694], ["La", 0.4571, 0.6128, 0.8022], ["O", 0.4789, 0.0949, 0.8552], ["O", 0.962, 0.3276, 0.7803], ["La", 0.906, 0.0299, 0.9226], ["O", 0.3768, 0.8366, 0.8754], ["O", 0.0099, 0.7351, 0.9018], ["La", 0.3737, 0.8678, 0.7614], ["La", 0.1901, 0.6512, 0.6862], ["La", 0.8166, 0.9229, 0.8295], ["O", 0.727, 0.6508, 0.6824], ["La", 0.219, 0.4717, 0.9349], ["O", 0.7338, 0.3453, 0.8201], ["Nb", 0.8566, 0.5485, 0.6468], ["O", 0.5662, 0.3948, 0.8523], ["O", 0.4884, 0.7341, 0.7607], ["O", 0.8051, 0.0234, 0.7863], ["O", 0.6165, 0.0006, 0.7516], ["La", 0.2239, 0.1386, 0.7351], ["O", 0.539, 0.7659, 0.8441], ["Nb", 0.3319, 0.5038, 0.6361], ["O", 0.6741, 0.8251, 0.9582], ["Nb", 0.7361, 0.5193, 0.8219], ["O", 0.1284, 0.5965, 0.7265], ["Nb", 0.4371, 0.9876, 0.6957], ["O", 0.3167, 0.1439, 0.963], ["O", 0.6983, 0.059, 0.8449], ["O", 0.5387, 0.037, 0.9618], ["O", 0.2202, 0.1612, 0.8615], ["O", 0.4438, 0.215, 0.6568], ["Nb", 0.1222, 0.3466, 0.7977], ["O", 0.8419, 0.1667, 0.9613], ["O", 0.6688, 0.0558, 0.9134], ["O", 0.2021, 0.2671, 0.7755], ["O", 0.3124, 0.9593, 0.9213], ["O", 0.2461, 0.9504, 0.825], ["O", 0.1262, 0.8143, 0.9631], ["O", 0.47, 0.911, 0.8067], ["O", 0.2171, 0.5389, 0.7925], ["O", 0.41, 0.8229, 0.7088], ["Nb", 0.6857, 0.8738, 0.761], ["O", 0.8137, 0.1534, 0.6252], ["La", 0.7033, 0.2741, 0.8678], ["O", 0.3193, 0.6555, 0.6229], ["O", 0.5388, 0.4426, 0.8001], ["Nb", 0.185, 0.9883, 0.9441], ["O", 0.2868, 0.9119, 0.6721], ["O", 0.0576, 0.9352, 0.703], ["O", 0.7602, 0.5438, 0.7801], ["O", 0.7156, 0.3958, 0.6695], ["O", 0.6648, 0.8364, 0.6232], ["La", 0.3893, 0.2249, 0.8237], ["Nb", 0.8718, 0.7162, 0.8771], ["O", 0.8253, 0.6603, 0.6224], ["Nb", 0.8694, 0.7748, 0.7067], ["O", 0.6898, 0.7672, 0.7921], ["La", 0.8924, 0.5543, 0.9366], ["O", 0.2905, 0.3984, 0.8303], ["O", 0.6984, 0.587, 0.9097], ["O", 0.3382, 0.6803, 0.9605], ["O", 0.7904, 0.6559, 0.9629], ["O", 0.3803, 0.0477, 0.7266], ["O", 0.9845, 0.5176, 0.6258], ["La", 0.2279, 0.948, 0.8762], ["O", 0.4855, 0.1948, 0.78], ["Nb", 0.5994, 0.2084, 0.6461], ["Nb", 0.7056, 0.1872, 0.9427], ["O", 0.4962, 0.6574, 0.9161], ["O", 0.1804, 0.3362, 0.6233], ["O", 0.8329, 0.5351, 0.8631]]}, "definitions": "The barrier for holes is the channel's valence edge less the insulator's, and that for electrons is the insulator's conduction edge less the channel's. By our own rule, the glass's valence edge passes over one filled level for every 20 anions, which in oxides usually puts it 0.2 to 0.7 eV under the highest, and with nitrogen can put it further. Its conduction edge passes over up to as many empty levels that are spread over fewer than ten atoms.", "run_times": ["r²SCAN and HSE06 on the channel's crystal (4 atoms): 11 s on 16 vCPUs (Intel Xeon).", "melt, quench and vibrations of the glass with PET-MAD, 6 runs (96 atoms): 1,830 to 2,358 s each on 4 vCPUs (AMD EPYC).", "r²SCAN relaxation of the glass in the DFT code, 6 runs (96 atoms): 200 to 916 s each on 16 vCPUs (AMD EPYC).", "levels of the glass in the DFT code, once with HSE06 and twice with dielectric-dependent PBE0, 6 runs (96 atoms): 263 to 400 s each on 16 vCPUs (AMD EPYC, Intel Xeon).", "melt and quench of the insulator on the channel with PET-MAD, 10 runs (279 atoms): 1,415 to 2,935 s each on 16 vCPUs (AMD EPYC).", "r²SCAN relaxation of the stack in the DFT code, 10 runs (369 atoms): 418 to 813 s each on 16 vCPUs (AMD EPYC)."]}